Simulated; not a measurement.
{"formula": "Co5SbO8", "space_group": "C2/c", "property": "electric field gradients and quadrupole couplings", "method": {"name": "r²SCAN+U (U = 2.3 eV on Co)", "program": "dft", "known_error": "In our tests on 74 crystals, none a known magnet or with a U, 83 quadrupole couplings lay typically 10% from the measured ones, but small ones can be far off, and in four salts with nearly degenerate d orbitals Fe's Mössbauer splittings were mostly 1.6 to 3 times too large."}, "notes": ["The gradients are for atoms at rest. Vzz is the tensor's principal value of largest size. A coupling is the size of eQVzz/h, for the isotope's tabulated quadrupole moment Q (Stone, IAEA, INDC(NDS)-0833, 2021). A site's number counts its element's sites in the structure's order.", "Spin–orbit coupling is left out, which can move the gradients at and beside Sb. In our tests it moved some heavy elements' by next to nothing, and Bi's in Bi₂Se₃ by over half.", "The gradients are those of the magnetic state, whose order, uneven filling of the orbitals or slight distortion can give a site a gradient or an asymmetry that the structure's symmetry forbids. Where it makes a site's atoms differ, the largest is given. An NQR line leaves out the hyperfine field of that order, which would split it.", "The remaining notes are on the crystal's structure and ground state.", "In our tests on oxides, the gap in r²SCAN with a U missed measured ones by 0.5 eV on average, and was about as often too wide as too narrow.", "r²SCAN+U can choose the wrong magnetic order, or give one to a crystal that really has none."], "caution": "Some of these results are doubtful; see the notes after them.", "structure": {"cell": {"a": 10.677, "b": 5.966, "c": 10.333, "beta": 108.96}, "sites": [["Co", "4a", 0, 0, 0], ["Co", "4b", 0, 0.5, 0], ["Co", "4e", 0, 0.7479, 0.25], ["Co", "8f", 0.2028, 0.2464, 0.3192], ["Sb", "4c", 0.25, 0.25, 0], ["O", "8f", 0.1009, 0.2694, 0.6107], ["O", "8f", 0.1289, 0.0232, 0.8827], ["O", "8f", 0.1307, 0.4828, 0.8852], ["O", "8f", 0.1311, 0.2504, 0.1144]], "relaxed_in": "r²SCAN+U (U = 2.3 eV on Co)", "starting_structure": "a calculated one from the Materials Project"}, "values": {"sites": {"Co1": {"Vzz_1e21_V_per_m2": -11.1, "asymmetry": 0.09, "isotope": "59Co", "quadrupole_coupling_size_MHz": 113, "highest_NQR_line_MHz": 24.2}, "Co2": {"Vzz_1e21_V_per_m2": 7.62, "asymmetry": 0.17, "isotope": "59Co", "quadrupole_coupling_size_MHz": 77.4, "highest_NQR_line_MHz": 16.5}, "Co3": {"Vzz_1e21_V_per_m2": -11.2, "asymmetry": 0.03, "isotope": "59Co", "quadrupole_coupling_size_MHz": 113, "highest_NQR_line_MHz": 24.3}, "Co4": {"Vzz_1e21_V_per_m2": -0.68, "asymmetry": 0.46, "isotope": "59Co", "quadrupole_coupling_size_MHz": 6.88, "highest_NQR_line_MHz": 1.44}, "Sb": {"Vzz_1e21_V_per_m2": -1.86, "asymmetry": 0.76, "Vzz_axis": "at 32° to its shortest bond (to O)", "isotope": "121Sb", "quadrupole_coupling_size_MHz": 24.4, "highest_NQR_line_MHz": 6.73}, "O1": {"Vzz_1e21_V_per_m2": 1.69, "asymmetry": 0.77, "isotope": "17O", "quadrupole_coupling_size_MHz": 1.05, "highest_NQR_line_MHz": 0.287}, "O2": {"Vzz_1e21_V_per_m2": 5.51, "asymmetry": 0.7, "isotope": "17O", "quadrupole_coupling_size_MHz": 3.41, "highest_NQR_line_MHz": 0.947}, "O3": {"Vzz_1e21_V_per_m2": 5.29, "asymmetry": 0.82, "isotope": "17O", "quadrupole_coupling_size_MHz": 3.28, "highest_NQR_line_MHz": 0.892}, "O4": {"Vzz_1e21_V_per_m2": 5.28, "asymmetry": 0.77, "isotope": "17O", "quadrupole_coupling_size_MHz": 3.27, "highest_NQR_line_MHz": 0.898}}}, "ground_state": {"method": "r²SCAN+U", "program": "dft", "energy_above_hull_meV_per_atom": 15, "magnetic_order": "antiferromagnetic", "kind_of_order_is_decided_in_this_method": false}, "notes_on_the_results": {"notes": ["By Löwdin's projections, Sb's p orbital along the axis of Vzz holds 0.61 electrons, and the two across it 0.60 each on average. These counts move charge from anions to cations, so they compare only between sites with like neighbours, and to about 0.03 electron. In our tests an imbalance of under 0.2 electron followed the gradient poorly.", "Where the asymmetry is near 1, Vzz's sign and axis say little.", "The remaining notes are on the crystal's structure and ground state.", "The magnetic order is undecided, since the lowest states are too close to rank with confidence.", "In rougher runs, whose k-points may differ, another magnetic order lies only 1.4 meV per Co below the one that is given, and has a gap in r²SCAN+U that is about 0.4 eV narrower.", "The electrons with a U may settle in several states, and this is the lowest that a search found in this cell."]}, "run_times": {"this_property": ["r²SCAN+U single point with electric field gradients (56 atoms, 60 k-points, spin-polarised): 2.7 min on 16 vCPUs (AMD EPYC).", "r²SCAN+U single point (56 atoms, 60 k-points, spin-polarised): 4.0 min on 16 vCPUs (Intel Xeon).", "Together these used 1.8 vCPU-hours."]}}